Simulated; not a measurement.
{"formula": "BaTiF6", "space_group": "R-3m", "property": "point defect", "of": {"defect": "Ga on Ti's site"}, "method": {"name": "HSE06 supercell at one k-point, with the atoms held where r²SCAN left them after a search in PBEsol, and corrected for its size", "program": "VASP 6.6.1, with our DFT code for the band gap and the permittivities, and pydefect 0.10.1 for the correction", "known_error": "Only two deep acceptors' levels were checked, which were 0.06 and 0.13 eV deeper than measured; it binds localised holes less deeply than our study in r²SCAN, by up to 2 eV in the widest gaps."}, "notes": ["Charges from +1 to −1 were calculated, in a supercell of 64 atoms whose images lie 9.8 Å apart. There, at one mean-value k-point, away from Γ, VASP relaxed nine defect structures with PBEsol, and then, with r²SCAN, the best at each charge that the defect held. A relaxation stops, often at its first step in the second functional, once it is predicted to gain under 4 meV more in the first or 8 meV in the second, and that gain is counted. One that runs out of steps may have up to 50 meV left. The size correction (after Kumagai and Oba) uses a static permittivity of 9.7 to 12.2 by axis.", "No charge more negative than −1 was calculated, so any level at which this Ga takes electrons into its own s shell is missing. Only the nearest neighbours are listed, so longer bonds may be left out.", "The remaining notes are on the crystal's structure and ground state.", "The gap of a halide in r²SCAN is typically 25 to 35% too narrow, by our tests."], "caution": "Some of these results are doubtful; see the notes after them.", "structure": {"cell": {"a": 7.408, "c": 7.224}, "sites": [["Ba", "3a", 0, 0, 0], ["Ti", "3b", 0, 0, 0.5], ["F", "18h", 0.1163, 0.8837, 0.6562]], "relaxed_in": "r²SCAN", "starting_structure": "a calculated one from the Materials Project"}, "values": {"host_band_gap_eV": 6.71, "stable_charges": [0, -1], "further_charges_may_be_stable": true, "transition_levels": [{"charges": "0/-1", "above_valence_band_eV": 1.35, "below_conduction_band_eV": 5.36}]}, "ground_state": {"method": "r²SCAN", "program": "our DFT code", "energy_above_hull_meV_per_atom": 0, "magnetic_order": "none"}, "notes_on_the_results": {"notes": ["VASP then ran HSE06 on two of the defect's structures and on the perfect cell, with the atoms held. Those are the states that were stable in r²SCAN or might become so, and the hybrid hasn't tested any other charge. The valence-band top is the perfect cell's highest level, moved by r²SCAN's step from its k-point to the true top, and the gap of 6.7 eV is HSE06's by our DFT code.", "As the Fermi level rises through the gap, the defect's charge goes from 0 to −1. (0/−1) lies 1.35 eV above the valence-band top and 5.36 eV below the conduction-band bottom. No positive state was found to be stable in the gap (but no starting structure put a second hole into the first one's distortion).", "Counting from the valence-band top, the study from r²SCAN's energies, in the same gap, has (0/−1) at 2.61 eV. That study's energy at a charge of 0 isn't plain r²SCAN's, whose self-interaction tends to spread a carrier. The trapped hole's energy is taken from its orbital, as calculated in the same structure without that carrier.", "At a charge of −1, it has 6 F at 1.90 Å, where Ti had 6 F at 1.87 Å. At a charge of 0, with one unpaired electron and 96% of the atoms' spin on two F, it has 6 F at 1.84 to 1.98 Å, where Ti had 6 F at 1.87 Å.", "At a charge of 0, HSE06 leaves a force of 0.8 eV/Å, net of any in the perfect cell, on an atom, so that state might gain up to some tenths of an eV by relaxing. With self-interaction taken out, the study in r²SCAN traps a hole 2.61 eV from the valence-band top, at a charge of 0. Methods can differ by half an eV or more on such a carrier, even on one structure.", "HSE06 often makes so wide a gap too narrow, by a few tenths of an eV or, in the widest, by over 2 eV, so levels may lie further from one edge or both than is given, and one just inside the true gap may be missed."]}, "run_times": {"this_property": ["Our DFT code, r²SCAN single point (8 atoms, 100 k-points): 6 s on 4 vCPUs (AMD EPYC).", "Our DFT code, HSE06 single point with band energies (8 atoms, 54 k-points, bands at 1 k-point): 15 s on 16 vCPUs (AMD EPYC).", "Our DFT code, r²SCAN single point with band energies (8 atoms, 160 k-points, bands at 4 k-points): 6 s on 4 vCPUs (AMD EPYC).", "Our DFT code, r²SCAN DFPT Γ-point phonons, permittivity and Born charges with their ground state (8 atoms, 100 k-points, further k-points of its own for the field's response): 16 s on 16 vCPUs (AMD EPYC).", "pydefect, finite-size charge corrections, 16 runs: 2 to 4 s each on 4 vCPUs (AMD EPYC), summing to 48 s.", "Its runs, timed or not, include those on the perfect crystal, and the semilocal search for the defect's structures."]}}